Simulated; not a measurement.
{"formula": "Al4(P2S6)3", "space_group": "C2", "property": "orbital make-up of the electronic states", "method": {"name": "r²SCAN+rVV10, with Löwdin's projections of the states", "program": "our DFT code", "known_error": "In our tests on 61 crystals, our DFT code and VASP agreed within 0.05 eV on a centre and 1 point on a share nine times in ten, but another choice of orbitals often changes a share by 10 to 60% of itself, and typically moves a centre by 0.1 eV, or by 0.3 for an early metal's d and 0.7 for a metal's p."}, "notes": ["Our DFT code projects the states on free atoms' orbitals, made orthogonal by Löwdin's method, and our own script averages over energy, so counts and shares are approximate.", "A shell's centre is the mean energy of the middle 80% of its filled states, over all its element's atoms, and its marks are the means around their 10% and 90% points. Its count includes its share of the bonds, so a formally empty shell has one too.", "Energies are from the valence-band top, and states are counted down to −17 eV. A shell may have gaps between its marks, so its centre is a mean and needn't be a level. Weight in a distant band can pull a mark far out, and the centre too.", "The shares of the highest filled and the lowest empty state are means over any states that are degenerate with them. Those within 0.3 eV can differ, since a flatter band nearby can outweigh that state.", "The remaining notes are on the crystal's structure and ground state.", "The gap in r²SCAN+rVV10 is typically 20 to 30% too narrow, by our tests."], "caution": "Some of these results are doubtful; see the notes after them.", "structure": {"cell": {"a": 17.579, "b": 10.151, "c": 6.72, "beta": 106.94}, "sites": [["Al", "2a", 0, 0, 0], ["Al", "2a", 0, 0.349, 0], ["Al", "4c", 0.1741, 0.5222, 0.0011], ["P", "4c", 0.015, 0.6827, 0.1686], ["P", "4c", 0.1462, 0.1757, 0.8326], ["P", "4c", 0.1881, 0.1874, 0.1693], ["S", "4c", 0.08, 0.8466, 0.2535], ["S", "4c", 0.0773, 0.0158, 0.7556], ["S", "4c", 0.0784, 0.1773, 0.2327], ["S", "4c", 0.0853, 0.5127, 0.2326], ["S", "4c", 0.087, 0.6712, 0.7556], ["S", "4c", 0.0859, 0.3555, 0.7675], ["S", "4c", 0.246, 0.3584, 0.2469], ["S", "4c", 0.2467, 0.1782, 0.7478], ["S", "4c", 0.2485, 0.5214, 0.7484]], "relaxed_in": "r²SCAN+rVV10", "starting_structure": "a calculated one from the Materials Project"}, "values": {"filled_shells": {"Al 3p": {"electrons_per_atom": 1.7, "centre_eV": null, "lower_mark_eV": null, "upper_mark_eV": -2.0}, "P 3p": {"electrons_per_atom": 2.9, "centre_eV": null, "lower_mark_eV": null, "upper_mark_eV": -2.4}, "S 3p": {"electrons_per_atom": 4.5, "centre_eV": -2.66, "lower_mark_eV": -6.5, "upper_mark_eV": -0.5}}, "shares_within_0.3_eV_of_the_valence_band_top_percent": {"S 3p": 93, "P 3p": 2, "Al 3p": 1, "the rest": 4}, "shares_within_0.3_eV_of_the_conduction_band_bottom_percent": {"S 3p": 32, "P 3p": 24, "Al 3p": 2, "the rest": 42}, "shares_of_the_highest_filled_state_percent": {"S 3p": 96, "P 3p": 1, "the rest": 3}, "shares_of_the_lowest_empty_state_percent": {"S 3p": 32, "P 3p": 24, "Al 3p": 2, "the rest": 42}}, "ground_state": {"method": "r²SCAN+rVV10", "program": "our DFT code", "energy_above_hull_meV_per_atom": 0, "magnetic_order": "none"}, "notes_on_the_results": {"notes": ["Part of Al 3p lies far down, among the s bands, which pull its lower mark down to −14.6 eV, and can pull its centre too, which comes out at −6.84 eV, so neither is given as a value.", "Part of P 3p lies far down, among the s bands, which pull its lower mark down to −13.4 eV, and can pull its centre too, which comes out at −7.17 eV, so neither is given as a value.", "The rest of the states lies in shells that aren't named, such as most elements' outer s, or in no orbital, as between the atoms. At the conduction-band bottom it is so large that the named shells are a poor description."]}, "run_times": {"this_property": ["Our DFT code, r²SCAN+rVV10 single point with density of states (28 atoms, 36 k-points, 441-point k-mesh for the density of states): 76 s on 16 vCPUs (AMD EPYC)."]}}